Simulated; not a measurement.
{"formula": "NiTe2", "space_group": "P-3m1", "property": "relaxed structure and ground state", "method": {"name": "LDA", "program": "dft", "in_general": "The crystal is relaxed with density functional theory in a plane-wave PAW code, using LDA, the local density approximation, with spin. DFT starts from a learned potential's guess (PET-MAD or PET-OMat) where that lies near the starting structure, and from the starting structure too where the guess goes far. A few collinear magnetic orders are tried wherever a moment survives, and the relaxation keeps the starting symmetry unless such an order lowers it. All this is at 0 K, for perfectly ordered crystals, without zero-point energy, spin–orbit coupling, a Hubbard U or long-range dispersion forces.", "caveats": ["Its PAW files were made for PBE, and in tests two programs' LDA formation energies typically differed by 0.01 eV per atom, and by 0.02 in oxides."]}, "values": {"volume_Å3_per_atom": 21.27, "density_g_per_cm3": 8.17, "formation_energy_eV_per_atom": -0.271, "band_gap_eV": 0.0, "magnetic_order": "none"}, "structure": {"cell": {"a": 3.799, "c": 5.106}, "sites": [["Ni", "1a", 0, 0, 0], ["Te", "2d", "1/3", "2/3", 0.2517]], "relaxed_in": "LDA", "starting_structure": "a measured one from the Crystallography Open Database", "before_relaxation": {"space_group": "P-3m1", "cell": {"a": 3.869, "c": 5.308}, "sites": [["Ni", "1a", 0, 0, 0], ["Te", "2d", "1/3", "2/3", 0.25]]}}, "measured": ["Measured at an unlisted temperature: a = 3.869 Å and c = 5.308 Å (Tengner, Zeitschrift für anorganische und allgemeine Chemie 239, 126, 1938; COD 1539163). Cells that old were often given in kX units, and so may be 0.2% too short. The relaxed volume is 7.2% smaller. In the measured cell, the relaxed fractional coordinates put every atom within 0.01 Å of its measured place."], "notes_on_the_results": {"notes": ["Relaxed NiTe₂: space group P-3m1, 3 atoms in the primitive cell, 21.27 Å³ per atom, 8.17 g/cm³", "Neighbours: Ni has 6 Te at 2.54 Å [NiTe₆ octahedron, angles 83 to 97°]. Te has 3 Ni at 2.54 Å. The shortest Ni–Ni distance is 3.80 Å.", "The strongest bonds, judged by their lengths, form layers, and the shortest contact between those is Te–Te at 3.35 Å.", "Formation energy: −0.271 eV per atom, from ferromagnetic fcc Ni (space group Fm-3m) and trigonal Te (space group P3_121).", "Magnetism: no moments. No lower state came from starting with parallel or opposed spins.", "Band gap (LDA): none, so it is a metal. The density of states at the Fermi level, averaged over about 0.1 eV, is 0.52 per eV per atom."]}, "run_times": {"this_calculation": ["LDA single point, 10 runs: from 4 s (3 atoms, 486 k-points, light settings) to 12 s (6 atoms, 432 k-points, spin-polarised, light settings) on 4 vCPUs, summing to 60 s.", "LDA relaxation (3 atoms, 800 k-points, 6 steps): 8 s on 4 vCPUs (AMD EPYC).", "LDA relaxation (3 atoms, 3,900 k-points, 5 steps): 6 s on 16 vCPUs (AMD EPYC).", "LDA single point with band energies (3 atoms, 864 k-points, bands at 406 k-points): 9 s on 4 vCPUs (AMD EPYC).", "Together these used 6.7 vCPU-minutes."]}}